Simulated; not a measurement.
{"formula": "Zr3Sn2Se8", "space_group": "C2/m", "property": "point defect", "of": {"defect": "In on Sn's site"}, "method": {"name": "HSE06 supercell at one k-point, with the atoms held where r²SCAN+rVV10 left them after a search in PBEsol, and corrected for its size", "program": "VASP 6.6.1, with our DFT code for the band gap and the permittivities, our DFT code for the step to the valence-band top, and pydefect 0.10.1 for the correction", "known_error": "Twenty donors' levels were 0.13 eV from measured ones on average, but the eight deeper than 0.1 eV were 0.3 off and the worst 1.2. Any check of this hybrid's levels against measurement, here or in the notes, used r²SCAN's step from the supercell's highest filled level to the valence-band top. None was repeated with the hybrid's own step, which is used here. That step is calculated in our DFT code, and is taken to be the same in VASP."}, "notes": ["Charges from +3 to −1 were calculated, in a supercell of 52 atoms whose images lie 10.2 Å apart. There, at one mean-value k-point, away from Γ, VASP relaxed 16 defect structures with PBEsol, and then, with r²SCAN+rVV10, the best at each charge that the defect held. A relaxation stops, often at its first step in the second functional, once it is predicted to gain under 4 meV more in the first or 8 meV in the second, and that gain is counted. One that runs out of steps may have up to 50 meV left. The size correction (after Kumagai and Oba) uses a static permittivity of 35 to 97 by axis.", "Only the nearest neighbours are listed, so longer bonds may be left out."], "caution": "The crystal's structure or ground state is in some doubt; see the notes after the results.", "structure": {"cell": {"a": 14.494, "b": 7.68, "c": 6.749, "beta": 107.25}, "sites": [["Zr", "2a", 0, 0, 0], ["Zr", "4h", 0, 0.2623, 0.5], ["Sn", "4i", 0.2513, 0, 0.8341], ["Se", "4i", 0.1093, 0, 0.3982], ["Se", "4i", 0.3835, 0, 0.5614], ["Se", "8j", 0.1119, 0.2426, 0.9013]], "relaxed_in": "r²SCAN+rVV10", "starting_structure": "a calculated one from the Alexandria database"}, "values": {"host_band_gap_eV": 0.9, "stable_charges": [1, -1], "further_charges_may_be_stable": true, "transition_levels": [{"charges": "+1/-1", "above_valence_band_eV": 0.49, "below_conduction_band_eV": 0.41}]}, "ground_state": {"method": "r²SCAN+rVV10", "program": "our DFT code", "energy_above_hull_meV_per_atom": 82, "magnetic_order": "none"}, "notes_on_the_results": {"notes": ["VASP then ran HSE06 on four of the defect's structures and on the perfect cell, with the atoms held. Those are the states that were stable in r²SCAN or might become so, and the hybrid hasn't tested any other charge. The valence-band top is the perfect cell's highest level, moved by HSE06's own step from its k-point to the true top, and the gap of 0.9 eV is HSE06's by our DFT code. These values leave out spin–orbit coupling, which hardly changes the ground state's gap. The step from the perfect cell's highest filled level to the valence-band top is 0.50 eV, by two HSE06 runs in our DFT code on r²SCAN+rVV10's structures: the perfect supercell at its one k-point, and the crystal's own cell on a k-mesh. Having only one k-point shifts that level, usually downwards through the exact exchange, and counting the step from it cancels that error.", "As the Fermi level rises through the gap, the defect's charge goes from +1 to −1. (+1/−1) lies 0.49 eV above the valence-band top and 0.41 eV below the conduction-band bottom. It takes more than one electron at once, but there the charge 0 lies 0.06 eV higher, so near that a negative U isn't shown.", "Counting from the valence-band top, the study from r²SCAN+rVV10's energies, in the same gap, has (+1/−1) at 0.43 eV.", "At a charge of −1, it has 6 Se at 2.96 to 3.08 Å, where Sn had 6 Se at 2.88 to 3.05 Å. At a charge of +1, it has 5 Se at 2.72 to 2.79 Å, where Sn had 6 Se at 2.88 to 3.05 Å (of which 1 Se is now 3.47 Å away), and lies 0.4 Å off the site.", "The remaining notes are on the crystal's structure and ground state.", "At its size, the gap in r²SCAN+rVV10 is typically 20 to 40% too narrow, by our tests, and can be under half the real one."]}, "run_times": {"this_property": ["Our DFT code, r²SCAN single point, 2 runs (13 atoms): 13 s (30 k-points) and 20 s (120 k-points) on 4 vCPUs (Intel Xeon).", "Our DFT code, r²SCAN single point with band energies, 2 runs (13 atoms, 72 k-points): 12 s (bands at 37 k-points) and 16 s (bands at 117 k-points) on 16 vCPUs (AMD EPYC).", "Our DFT code, r²SCAN single point with band energies, 2 runs (13 atoms): 17 s (60 k-points, bands at 4 k-points) and 19 s (72 k-points, bands at 17 k-points) on 4 vCPUs.", "Our DFT code, HSE06 single point with band energies (13 atoms, 48 k-points, bands at 3 k-points): 7.1 min on 16 vCPUs (Intel Xeon).", "Our DFT code, r²SCAN DFPT Γ-point phonons, permittivity and Born charges with their ground state (13 atoms, 72 k-points, 252-point k-mesh for the density and further k-points of its own for the field's response): 5.4 min on 16 vCPUs (Intel Xeon).", "pydefect, finite-size charge corrections, 20 runs: 2 to 3 s each on 4 vCPUs, summing to 45 s.", "Our DFT code, HSE06 single point of the perfect supercell for the step to the valence-band top (52 atoms, 1 k-point): 15 s on 16 vCPUs (Intel Xeon).", "Our DFT code, HSE06 single point with band edges for the step to the valence-band top (13 atoms, 64 k-points): 18 s on 16 vCPUs (Intel Xeon).", "Its runs, timed or not, include those on the perfect crystal, and the semilocal search for the defect's structures."]}}